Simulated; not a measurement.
{"formula": "ErRhIn", "space_group": "P-62m", "property": "Bader charges", "method": {"name": "r²SCAN, with Bader's analysis of the density", "program": "our DFT code", "known_error": "In our tests on ten compounds of lanthanides with 4f in the core, our DFT code's charge on the lanthanide was 0.03 to 0.08 e higher than VASP's, and no other element's differed by more."}, "notes": ["Sites are numbered by element in the order of the structure's list, and are given only where an element's atoms differ by 0.05 e or more.", "A Bader charge is not an oxidation state: in a salt it's usually smaller, and in an alloy it also counts how the atoms share the space.", "Our own script averages the atoms' charges, and gives any maximum of the density on a bond between two like atoms of a non-metal or metalloid to those atoms.", "Electrons between the atoms, as in an electride, count as an atom's unless the density has a maximum there.", "The remaining notes are on the crystal's structure and ground state.", "A real form can lie above another if it is made at high pressure or temperature. DFT can also misrank two forms, as r²SCAN puts rutile above anatase, and hcp Co above bcc.", "Er is calculated as trivalent, with its 4f electrons held in the core, so their moment and levels are left out. Its PAW file is pslibrary's, regenerated with an added f projector that was set by agreement with VASP."], "caution": "The crystal's structure or ground state is in some doubt; see the notes after the results.", "structure": {"cell": {"a": 7.447, "c": 3.858}, "sites": [["Er", "3f", 0.4056, 0, 0], ["Rh", "1a", 0, 0, 0], ["Rh", "2d", "1/3", "2/3", 0.5], ["In", "3g", 0.7419, 0, 0.5]], "relaxed_in": "r²SCAN", "starting_structure": "a measured one from the Crystallography Open Database"}, "values": {"mean_charges_e": {"Er": 1.57, "Rh": -1.51, "In": -0.06}, "charges_of_unlike_sites_e": {"Rh1": -1.33, "Rh2": -1.6}, "mean_basin_volumes_Å3": {"Er": 16.1, "Rh": 24.4, "In": 21.3}}, "ground_state": {"method": "r²SCAN", "program": "our DFT code", "energy_above_hull_meV_per_atom": 7, "magnetic_order_without_4f_moments": "none"}, "notes_on_the_results": {"notes": ["The remaining notes are on the crystal's structure and ground state.", "The crystal lies 7 meV per atom above another structure of this formula, one built by analogy with a form of LuRhIn, in space group Pnma."]}, "run_times": {"this_property": ["Our DFT code, r²SCAN single point with Bader charges (9 atoms, 637 k-points): 34 s on 4 vCPUs (AMD EPYC)."]}}